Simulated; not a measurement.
{"fragment": "AlH3(N(CH3)3)", "formula": "AlC3H12N", "covered_by": "F*, 12 in the cell, or 11.8 a nm²", "face": "Ru(0001)", "about": "Part of a network of reactions for the thermal atomic layer deposition of Ru on itself. The slab was cut from the crystal at rev-vdW-DF2's lattice (a = 2.711, c = 4.276 Å), and is 6.4 Å thick, with its lowest 50% of atoms held. In rev-vdW-DF2's tests of this slab with Cl, CO and an adatom, a finer k-mesh than the energies' moved an energy of adsorption by up to 0.01 eV (0.5%), a wider cell (where the site was the same) by 0.01 eV (0.6%), and more held layers by 0.07 eV (3.3%), where the percentages are of those energies' mean size.", "method": "Plane-wave PAW DFT in our DFT code. rev-vdW-DF2 made the structures and vibrations, from starts that learned potentials proposed, and r²SCAN+rVV10, optB88-vdW and RPBE are single points on those structures. optB88-vdW is close kin to rev-vdW-DF2, so their agreement shows little. RPBE has no dispersion, so it binds large fragments too weakly, to the slab and to each other. A star marks what is adsorbed. Energies are electronic, with no zero-point energy unless they say so. PET-MAD ran with D3 dispersion. The slab is Ru64, with its lowest 32 atoms held, in a cell of 1.02 nm² by 25 Å, with a dipole correction. Its k-mesh is 2×2 shifted for structures and 3×3 shifted for energies, which are extrapolated from a Gaussian smearing of 0.2 eV. Each energy had a search for lower electronic states. rev-vdW-DF2's also tested for a magnet, and the other methods have spin only where it found one. In a bond or a structure the slab's atoms are marked (s) and the layer's (l), and z is from the slab's highest atom under the layer alone. Atoms count as bonded within 1.22 times the sum of their covalent radii plus 0.1 Å, and hollows of different stacking aren't told apart. Wavenumbers are with the slab held still, so by the reduced mass the stretch of a bond to one of its atoms is too low, by up to about half where that atom is much the lighter. The layer is held still too, so the stretch of a heavy atom's bond to one of its light atoms can be several times too low. The layer's copies are spectators, and whatever the equation names is added to them. Every structure has that same count, which stay whole on the slab but are arranged anew, and its energy is taken against the layer alone, as its own search arranged it, which needn't be the lowest way. What is added can squeeze the spectators into the rest of a small cell, which can cost more than on a wide face at this coverage. Only a metal atom that is added, bare or in a complex, may bond to spectators, and not if one of its ligands is their like. Any other bond to one counts as another species, and so as another step. Whether such a layer would form, or last at a process's temperature, isn't tested here.", "the_layer_alone_in_rev-vdW-DF2": {"copies_by_their_bonds": {"F to 3 Ru": 8, "F to 1 Ru": 4}}, "known_errors": ["Against 9 binding energies of H, O and small molecules on Ru, Rh and Ir, derived from measurements, the mean absolute error was 0.33 eV (29% of the mean size) in rev-vdW-DF2, 0.49 (43%) in r²SCAN+rVV10, 0.33 (29%) in optB88-vdW and 0.29 (25%) in RPBE. In rev-vdW-DF2, all of them were too strong. RPBE's error is mostly that of NH₃ and two alkanes, which it binds too weakly or not at all. In rev-vdW-DF2, 7 differences between them of over 0.2 eV (0.61 on average) were 25% off, and 100% had the right sign. So rev-vdW-DF2 missed our pass mark (0.2 eV and 25%, with differences under 50% off and 85% right in sign). Trends between faces are barely tested. No measured case had a halogen, a precursor or a large ligand, or was on Mo or a compound.", "In all 26 whole reactions that were checked against tabulated enthalpies (of metal halides, carbonyls and RuO₄), all four methods put the way from the gaseous precursor to the film too far uphill, by a mean 1.6 to 1.9 eV a molecule (47% to 57% of the mean size). Their spread doesn't show this error, and how it's shared among the steps is unknown.", "That check is of clean faces. Among spectators only two values were checked, water's binding among O on Ru and CO's barrier to burning among O on Rh (with 0.44 of a layer, against the measured 0.5), and the mean absolute error was 0.18 eV (20% of the mean size) in rev-vdW-DF2, 0.33 (37%) in r²SCAN+rVV10, 0.18 (21%) in optB88-vdW and 0.27 (30%) in RPBE. These are too few for a pass.", "A lower arrangement may exist. A fragment that is no step's reactant has seldom had such a start.", "Of 161 random states and tops on covered faces, a search twice as long from another seed found one lower by over 0.1 eV for 29 (18%), by 1.12 eV at most, and only a higher one for 25. It found one for 1 of the 2 that had none.", "In 14 random cases with no spin in the narrower cells, VASP's r²SCAN+rVV10 gave the saddles' heights over their two ends within 0.008 eV of this program's on average (1.0% of their mean size), and 0.04 eV at worst."], "search": "The learned potential PET-MAD relaxed 56 starts, and then 32 changes to the lowest. The starts brought the free molecule down onto the layer or into a hole in it, or took its poses from the clean face, so a lower form may lie behind a barrier. Some were set aside, as it broke up (18 starts); a spectator rose out of contact with the slab (9 starts). Another learned potential relaxed the lowest again. DFT relaxed 2 of the proposed structures.", "reaction": "AlH3(N(CH3)3)(g) → AlH3(N(CH3)3)*", "its_energy_eV": {"covered": {"rev-vdW-DF2": -4.33, "r²SCAN+rVV10": -4.27, "optB88-vdW": -4.2, "RPBE": -3.09, "range": "1.24 eV, 31% of their mean size (0.13 eV without RPBE)", "signs": "agree"}}, "in_rev-vdW-DF2": {"bonded": "Al to 3 Ru; H to 1 Ru (×3)", "bonds_to_the_slab_Å": {"Al1–Ru(s)": [2.55, 2.55, 2.58], "H15–Ru(s)": [1.71], "H16–Ru(s)": [1.71], "H17–Ru(s)": [1.71]}, "own_bonds_Å": {"Al1–N6": 1.94, "C2–N6": 1.5, "N6–C7": 1.5, "N6–C11": 1.5, "Al1–H15": 1.78, "Al1–H16": 1.78, "Al1–H17": 1.79}, "bader_charge_e": 1.17, "bader_charges_e": {"Al1": 2.26, "C2": 0.26, "N6": -1.19, "C7": 0.26, "C11": 0.26}, "work_function_eV": {"the_layer_alone": 7.5, "with_it": 5.52}, "wavenumbers_cm-1": "38 65 72 144 150 164 248 252 255 303 305 390 404 405 535 562 565 586 793 952 954 1037 1092 1093 1126 1151 1156 1213 1213 1242 1407 1408 1427 1427 1431 1445 1461 1461 1462 1637 1637 1659 2945 2947 2949 3031 3032 3034 3050 3052 3053", "to_the_nearest_spectators_Å": ["H15–F(l) 2.53", "H16–F(l) 2.53", "H17–F(l) 2.56"], "structure_Å": "Al1 0.00 0.00 1.93; C2 0.00 -1.43 4.35; H3 0.88 -1.97 3.96; H4 -0.91 -1.93 3.99; H5 0.02 -1.43 5.45; N6 0.02 -0.01 3.87; C7 1.27 0.67 4.34; H8 1.28 0.65 5.45; H9 2.15 0.14 3.95; H10 1.28 1.71 3.99; C11 -1.18 0.72 4.39; H12 -1.18 1.75 4.03; H13 -2.10 0.22 4.03; H14 -1.15 0.70 5.49; H15 -1.49 -0.92 1.61; H16 0.05 1.75 1.61; H17 1.52 -0.88 1.62; Ru(s) -1.34 -0.81 -0.09; Ru(s) 0.03 1.57 -0.09; Ru(s) 1.40 -0.81 -0.08; F(l) -4.01 -0.80 1.89; F(l) -1.32 3.87 1.89; F(l) 2.71 -3.14 1.88"}, "notes": ["So that value says nothing of the layer's effect, and isn't given."], "doubts": ["Some of these results are doubtful; see the notes after them."], "notes_on_the_results": {"doubts": ["In rev-vdW-DF2 1 of 2 starts of AlH3(N(CH3)3)* didn't stay as they were. The lowest of those bonded to a spectator, or changed or pushed off one, 0.03 eV above the given state.", "On PET-MAD 23 of 56 starts of AlH3(N(CH3)3)* broke up, so it may split where it reaches the slab, as most of those starts put it in a ready hole in the layer. Its state is only the lowest that stayed whole."]}, "run_times": ["a search for a fragment's layers with the learned potential PET-MAD (88 atoms): 1,569 s on 16 vCPUs (AMD EPYC).", "anneals by molecular dynamics, and relaxations with a learned potential, and not DFT (76 atoms): 120 s on one shared H100.", "relaxations with a learned potential, and not DFT, 2 runs (76 to 93 atoms): 2 to 3 s each on one shared H100.", "rev-vdW-DF2 relaxation of a slab in our DFT code, 6 runs (76 to 93 atoms): 44 to 385 s each on 16 vCPUs (AMD EPYC, Intel Xeon).", "rev-vdW-DF2 single point on a slab in our DFT code, with a search for lower electronic states, 7 runs (76 to 93 atoms): 27 to 541 s each on 16 vCPUs (AMD EPYC, Intel Xeon).", "a search for a fragment's poses with the learned potential PET-MAD (81 atoms): 772 s on 16 vCPUs (AMD EPYC).", "a search for a fragment's poses among spectators with the learned potential PET-MAD (93 atoms): 1,172 s on 16 vCPUs (Intel Xeon).", "r²SCAN+rVV10 single point on a slab in our DFT code, with a search for lower electronic states, 4 runs (76 to 93 atoms): 130 to 203 s each on 16 vCPUs (AMD EPYC).", "optB88-vdW single point on a slab in our DFT code, with a search for lower electronic states, 4 runs (76 to 93 atoms): 94 to 205 s each on 16 vCPUs (Intel Xeon).", "RPBE single point on a slab in our DFT code, with a search for lower electronic states, 4 runs (76 to 93 atoms): 51 to 186 s each on 16 vCPUs (AMD EPYC, Intel Xeon).", "rev-vdW-DF2 force constants of an adsorbate by finite differences in our DFT code, 3 runs (93 atoms): 567 to 1,391 s each on 16 vCPUs (AMD EPYC, Intel Xeon).", "rev-vdW-DF2 relaxation with a molecule's height held in our DFT code, with the learned potential PET-MAD choosing the steps, 2 runs (93 atoms): 160 to 313 s each on 16 vCPUs (AMD EPYC, Intel Xeon)."]}